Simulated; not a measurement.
{"formula": "NaNbSe2", "space_group": "P6_3/mmc", "property": "Seebeck coefficient against doping and temperature", "of": {"carriers": "holes"}, "method": {"name": "Boltzmann equation at a constant relaxation time, on HSE06's bands with spin–orbit coupling, as our own script fitted them to its levels and r²SCAN's", "program": "The DFT code and BoltzTraP2 26.3.1", "known_error": "In our tests on 16 doped crystals with gaps under 1 eV in r²SCAN, it missed 66 measured coefficients by 20 μV/K in the median, and nine in ten by under 70. Our checks add no k-points between the lines that a note describes, so a value can occasionally be off by several times what they show, above all where many bands cross near an edge, as in a supercell."}, "notes": ["Each mass is that of one parabolic band with as many holes and the same conductivity or Seebeck coefficient. Those are of the holes alone, and count the undoped crystal's own among them.", "The values without an axis are for grains of all orientations side by side.", "While one sign of carrier conducts, the coefficient depends on how the relaxation time changes with energy, and not on its length. The second set of values has scattering in proportion to the density of states, which in doped crystals missed measurements by more, nearly always falling short, and sometimes had the wrong sign.", "The highest power factor is sought among the dopings of 10¹⁷ to 10²¹ per cm³ that give the coefficient the carriers' own sign, and leave the Fermi level within 0.5 eV of the gap.", "Doping only moves the Fermi level in the static crystal's bands, which is crude at 10²¹ per cm³. Phonon drag and polarons are left out, and whether the crystal can be so doped or so heated isn't calculated."], "caution": "Some of these results are doubtful; see the notes after them.", "values": {"net_doping_per_cm3": [1e+18, 1e+19, 1e+20, 1e+21], "seebeck_coefficient_microvolt_per_K": {"300 K": [476, 286, 142, 39], "600 K": [601, 405, 220, 76], "900 K": [453, 461, 271, 106]}, "seebeck_coefficient_with_scattering_by_density_of_states_microvolt_per_K": {"300 K": [396, 205, null, null], "600 K": [508, 313, null, null], "900 K": [491, 379, 195, 51]}, "seebeck_coefficient_by_axis_microvolt_per_K": {"a": {"300 K": [493, 304, 158, 43], "600 K": [618, 421, 231, 79], "900 K": [523, 473, 280, 110]}, "c": {"300 K": [null, null, null, null], "600 K": [562, 366, null, null], "900 K": [null, null, null, null]}}, "conductivity_over_relaxation_time_1e18_per_ohm_m_s": {"300 K": [0.042, 0.42, 4.4, 39], "600 K": [0.043, 0.43, 4.3, 37], "900 K": [0.055, 0.41, 4.1, 35]}, "conductivity_over_relaxation_time_by_axis_1e18_per_ohm_m_s": {"a": {"300 K": [0.039, 0.39, 4.6, 47], "600 K": [0.045, 0.46, 4.8, 46], "900 K": [0.059, 0.47, 4.7, 43]}, "c": {"300 K": [null, null, 3.9, null], "600 K": [0.038, 0.37, null, null], "900 K": [null, null, null, null]}}, "undoped_seebeck_coefficient_microvolt_per_K": {"600 K": null, "900 K": null}, "undoped_seebeck_coefficient_with_scattering_by_density_of_states_microvolt_per_K": {"600 K": 420, "900 K": 255}, "undoped_seebeck_coefficient_by_axis_microvolt_per_K": {"a": {"600 K": 115, "900 K": 112}, "c": {"600 K": null, "900 K": null}}, "undoped_conductivity_over_relaxation_time_1e18_per_ohm_m_s": {"600 K": 0.00081, "900 K": 0.037}, "undoped_conductivity_over_relaxation_time_by_axis_1e18_per_ohm_m_s": {"a": {"600 K": 0.00073, "900 K": 0.034}, "c": {"600 K": 0.00098, "900 K": 0.041}}, "undoped_carriers_of_each_sign_per_cm3": {"600 K": 9100000000000000.0, "900 K": 4.4e+17}, "fermi_level_below_the_valence_band_top_eV": {"300 K": [-0.07, -0.01, 0.09, 0.3], "600 K": [-0.21, -0.09, 0.05, 0.29], "900 K": [-0.36, -0.2, 0.0, 0.27]}, "conductivity_mass_in_electron_masses": {"300 K": [0.67, 0.66, 0.64, 0.72], "600 K": [0.66, 0.66, 0.66, 0.75], "900 K": [0.69, 0.69, 0.69, 0.8]}, "seebeck_mass_in_electron_masses": {"300 K": [0.87, 0.91, 1.2, 1.3], "600 K": [1.2, 1.2, 1.2, 1.3], "900 K": [1.2, 1.2, 1.3, 1.3]}, "highest_power_factor_over_relaxation_time_1e10_W_per_m_K2_s": {"300 K": null, "600 K": 25, "900 K": 43}, "doping_at_that_power_factor_per_cm3": {"300 K": null, "600 K": 3e+20, "900 K": 5e+20}, "seebeck_coefficient_at_that_power_factor_microvolt_per_K": {"300 K": null, "600 K": 138, "900 K": 147}, "gap_of_these_bands_eV": 0.97}, "structure": {"cell": {"a": 3.565, "c": 14.838}, "sites": [["Na", "2a", 0, 0, 0], ["Nb", "2b", 0, 0, 0.25], ["Se", "4f", "1/3", "2/3", 0.1395]], "relaxed_in": "r²SCAN", "starting_structure": "a calculated one from the Materials Project"}, "ground_state": {"method": "r²SCAN", "program": "dft", "energy_above_hull_meV_per_atom": 0, "magnetic_order": "none"}, "notes_on_the_results": {"notes": ["The bands are r²SCAN's, corrected by a fit to HSE06's own levels at 40 k-points. Near the edges the fit misses a point that is left out of it by about 2 meV, on average.", "The bands have a gap of 0.97 eV. HSE06 was made self-consistent on a thin k-mesh, which can widen a narrow gap by about 0.05 eV.", "The sums count the calculated bands' states within 1.2 eV of the band edges, with BoltzTraP2's limit on the Fermi function's argument (fd._FD_XMAX) set to 60. For the second set, our script finds the mean squared velocity at each energy in bins of 0.005 meV, on up to eight randomly shifted k-meshes.", "BoltzTraP2 interpolated the bands from 312 k-points that symmetry leaves distinct, and misses further points near the edges by about 1 meV. The crystal's lattice planes lie up to 14.8 Å apart, so each k-point near a band edge was put on a line of 12 across the zone, at right angles to those planes. As a check, the sums were repeated with lines of half as many, and with a Fourier series that is smoother from one line to the next, each time with other random shifts. That changes the given tables of Seebeck coefficients and conductivities by 5% or less, with a coefficient's size taken as at least 86 μV/K and at most 500. Any that it changes by over 5%, or doesn't give, is null, as is an axis's coefficient wherever its conductivity is. So is any mass or power factor that rests on one, or itself changes by over 10%, or whose best doping isn't settled.", "The undoped crystal's own electrons and holes change the coefficient by 10 μV/K or more up to 10¹⁸ per cm³ at 900 K, and the second set's often at heavier doping and lower temperature too. Those values hang on the gap, and on giving electrons and holes the same relaxation time.", "The undoped values hang on the gap, and the coefficient above all on the assumption that electrons and holes have the same relaxation time. At 600 K they hold only for a perfect crystal, since a real one's defects can outnumber so few carriers. At 300 K so few carriers cross the gap that they aren't given.", "The remaining notes are on the crystal's structure and ground state.", "At its size, the gap in r²SCAN is typically 20 to 40% too narrow, by our tests, and can be under half the real one."]}, "run_times": {"this_property": ["r²SCAN+SOC single point with band energies, 4 runs (8 atoms, 128 k-points): from 9 s (bands at 18 k-points) to 21 s (bands at 103 k-points) on 16 vCPUs (AMD EPYC), summing to 49 s.", "r²SCAN+SOC single point with band energies (8 atoms, 128 k-points, bands at 10 k-points): 17 s on 4 vCPUs (AMD EPYC).", "Gaussian-process model of a hybrid's correction to the bands, 3 runs: 1 s each on 4 vCPUs (AMD EPYC), summing to 3 s.", "HSE06+SOC single point with band energies, 3 runs (8 atoms, 50 k-points, light settings): from 96 s (bands at 9 k-points) to 1.9 min (bands at 12 k-points) on 16 vCPUs (AMD EPYC), summing to 5.2 min.", "r²SCAN+SOC single point with band energies, 2 runs (8 atoms, 128 k-points): 20 s (bands at 96 k-points) and 23 s (bands at 95 k-points) on 16 vCPUs (Intel Xeon).", "BoltzTraP2, band interpolation and Boltzmann transport, 3 runs (8 atoms, 6 bands): from 9 s (210 irreducible k-points) to 12 s (312 irreducible k-points) on 4 vCPUs (AMD EPYC), summing to 30 s.", "Together these used 1.9 vCPU-hours."]}}